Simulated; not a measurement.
{"formula": "Ni5Rh6Ga", "space_group": "Immm", "property": "electric field gradients and quadrupole couplings", "method": {"name": "r²SCAN", "program": "our DFT code", "known_error": "In our tests on 74 crystals, none a known magnet or with a U, 83 quadrupole couplings lay typically 10% from the measured ones, but small ones can be far off, and in four salts with nearly degenerate d orbitals Fe's Mössbauer splittings were mostly 1.6 to 3 times too large."}, "notes": ["The gradients are for atoms at rest. Vzz is the tensor's principal value of largest size. A coupling is the size of eQVzz/h, for the isotope's tabulated quadrupole moment Q (Stone, IAEA, INDC(NDS)-0833, 2021). A site's number counts its element's sites in the structure's order.", "The gradients are those of the magnetic state, whose order, uneven filling of the orbitals or slight distortion can give a site a gradient or an asymmetry that the structure's symmetry forbids. Where it makes a site's atoms differ, the largest is given. An NQR line leaves out the hyperfine field of that order, which would split it.", "The remaining notes are on the crystal's structure and ground state.", "r²SCAN can give a metal moments that are too large, or that the real one lacks, and can choose the wrong order."], "caution": "Some of these results are doubtful; see the notes after them.", "values": {"sites": {"Ni1": {"Vzz_1e21_V_per_m2": -2.04, "asymmetry": 0.62, "isotope": "61Ni", "quadrupole_coupling_size_MHz": 7.98, "highest_NQR_line_MHz": 4.24}, "Ni2": {"Vzz_1e21_V_per_m2": 1.1, "asymmetry": 0.48, "isotope": "61Ni", "quadrupole_coupling_size_MHz": 4.32, "highest_NQR_line_MHz": 2.24}, "Ni3": {"Vzz_1e21_V_per_m2": -4.25, "asymmetry": 0.04, "isotope": "61Ni", "quadrupole_coupling_size_MHz": 16.7, "highest_NQR_line_MHz": 8.33}, "Rh1": {"Vzz_1e21_V_per_m2": -1.78, "asymmetry": 0.58}, "Rh2": {"Vzz_1e21_V_per_m2": 1.46, "asymmetry": 0.68}, "Ga": {"Vzz_1e21_V_per_m2": -2.89, "asymmetry": 0.1, "Vzz_axis": "along b", "isotope": "69Ga", "quadrupole_coupling_size_MHz": 12.0, "highest_NQR_line_MHz": 5.99}}}, "structure": {"cell": {"a": 3.769, "b": 7.093, "c": 11.354}, "sites": [["Ni", "2a", 0, 0, 0], ["Ni", "4i", 0, 0, 0.3255], ["Ni", "4j", 0.5, 0, 0.167], ["Rh", "4h", 0, 0.2518, 0.5], ["Rh", "8l", 0, 0.2502, 0.1674], ["Ga", "2d", 0.5, 0, 0.5]], "relaxed_in": "r²SCAN", "starting_structure": "a calculated one from the Alexandria database"}, "ground_state": {"method": "r²SCAN", "program": "our DFT code", "energy_above_hull_meV_per_atom": 71, "magnetic_order": "ferromagnetic"}, "notes_on_the_results": {"notes": ["By Löwdin's projections, Ga's p orbital along the axis of Vzz holds 0.84 electrons, and the two across it 0.82 each on average. These counts move charge from anions to cations, so they compare only between sites with like neighbours, and to about 0.03 electron. In our tests an imbalance of under 0.2 electron followed the gradient poorly.", "The gradient at Ni1, Ni2 and Ni3 is less sure than the known error says. In our repeats of gradients over 0.3 × 10²¹ V/m² that passed our other checks, our DFT code's and VASP's sizes differed by over a quarter at 17 of 48 sites of Ni and 12 of 44 of Ir, against 4% of all others.", "At Ni1, Ni2, Ni3, Rh1 and Rh2, a coarser mesh of k-points may change the gradient by up to a quarter, or by 0.04 × 10²¹ V/m² where it is small.", "The remaining notes are on the crystal's structure and ground state.", "The ground state leaves out spin–orbit coupling, which is strong on Rh, and can change or remove the moments, and with them the order and any gap."]}, "run_times": {"this_property": ["Our DFT code, r²SCAN single point with electric field gradients, 2 runs (12 atoms, spin-polarised): 50 s (540 k-points) and 89 s (1,152 k-points) on 16 vCPUs (Intel Xeon).", "Our DFT code, r²SCAN single point (12 atoms, 540 k-points, spin-polarised): 52 s on 16 vCPUs (Intel Xeon).", "Together these used 51 vCPU-minutes."]}}